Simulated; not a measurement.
{"formula": "LaAg2PuO2Se2", "space_group": "P4mm", "property": "magnetic ordering temperature, exchange couplings and magnons", "method": {"name": "r²SCAN fit to collinear orders' energies, with a classical Monte Carlo", "program": "The DFT code and UppASD 6.0.2", "known_error": "Our tests had too few crystals with such spins to give its error."}, "notes": ["These values belong to the calculated collinear order, which may well not be the real one, and another order would have others.", "The couplings are from the energies of collinear orders, with the relaxed crystal held. 14 runs were made, in cells of up to 32 atoms. The k-meshes have 32 to 75 points.", "The Curie–Weiss temperature is much rougher than an ordering temperature, and can have the wrong sign where couplings compete.", "With the same couplings, quantum spins S would have mean-field and Curie–Weiss temperatures (S + 1)/S times as large as these classical ones.", "The remaining notes are on the crystal's structure and ground state.", "A partly filled 5f shell has several states in r²SCAN, and a calculation can end in one that is up to 0.1 eV per atom above the lowest, with another gap and another ranking of the magnetic orders.", "r²SCAN puts the filled 5f levels of plutonium too high and the empty ones too low, so the real gap may be much wider than r²SCAN's.", "The ground state's two gaps alone don't show whether spin–orbit coupling has inverted the bands.", "With spin–orbit coupling a gap in r²SCAN is usually too narrow, unless the bands are inverted, so it needn't be nearer the real one than the gap without.", "r²SCAN can choose the wrong magnetic order, or give one to a crystal that really has none."], "caution": "Some of these results are doubtful; see the notes after them.", "values": {"neel_temperature_K": null}, "structure": {"cell": {"a": 4.079, "c": 9.404}, "sites": [["Ag", "2c", 0.5, 0, 0], ["La", "1a", 0, 0, 0.3756], ["Pu", "1b", 0.5, 0.5, 0.6318], ["O", "2c", 0.5, 0, 0.509], ["Se", "1a", 0, 0, 0.8021], ["Se", "1b", 0.5, 0.5, 0.2028]], "relaxed_in": "r²SCAN", "starting_structure": "a calculated one from the Open Quantum Materials Database"}, "ground_state": {"method": "r²SCAN", "program": "dft", "energy_above_hull_meV_per_atom": 24, "magnetic_order": "antiferromagnetic"}, "notes_on_the_results": {"notes": ["Because of the f moments of Pu, none of the figures below is given as a value.", "They are fitted to E = −Σ J e·e over pairs of unit vectors, so a positive J favours parallel spins. There are 4 couplings, out to 9.4 Å, which take in those of longer bonds. Of the couplings, 1 is too small to tell from none, and taken as none. The fit misses the energies by 0.16 meV per spin, where those energies span 130 meV per spin. The spins are Pu 5.0 μB, by the orders' net moments. Spin–orbit coupling is left out, and the functional describes the f moments of Pu badly, so what follows may be far from the truth. One of the orders lies 130 meV per spin below the calculated order.", "The chief couplings in meV, each with the first atom's number of such neighbours and how their spins lie: Pu–Pu −33.2 (4 at 4.08 Å, half opposed), +17.0 (4 at 5.77 Å, opposed), +7.8 (4 at 8.16 Å, parallel).", "All of one atom's couplings add up to: Pu −37.0 meV. In such a sum each counts as positive where it favours this order. In the model, parallel spins lie 1.8 meV per spin below this order, with the structure held.", "Cooled in UppASD, the model ends in a spiral or canted state, 130 meV per spin below this order. In that state the Pu–Pu pairs at 4.08 Å that are parallel in this order have a mean cosine of −1.00, and the Pu–Pu pairs at 5.77 Å that are opposed in this order have a mean cosine of +1.00.", "In a classical Monte Carlo (UppASD) the cooled state orders at 513 K, against 899 K in mean field. That state isn't the collinear order that was calculated. In one direction its order has next to no stiffness, since its layers or chains are hardly coupled or since couplings cancel, and a lone layer or chain of such spins never quite orders. So the Monte Carlo's figure is only an estimate: the temperature at which the order spreads across the finite sample that was simulated, or across one of its layers. Whether and where the real crystal orders would depend on its anisotropy and on quantum fluctuations, which are left out. The Curie–Weiss temperature is −129 K for these classical spins.", "The remaining notes are on the crystal's structure and ground state.", "The ground state's moments on plutonium are the spins alone, without the orbital moments that spin–orbit coupling brings. The real moments on plutonium, and their order, may be quite different, or they may vanish."]}, "run_times": {"this_property": ["r²SCAN single point, 10 runs (16 atoms, spin-polarised): from 1.9 min (64 k-points) to 4.6 min (72 k-points) on 4 vCPUs (Intel Xeon), summing to 29 min.", "r²SCAN single point, 4 runs (32 atoms, spin-polarised): from 2.5 min to 3.7 min (both of those: 32 k-points) on 16 vCPUs, summing to 12 min.", "UppASD, classical Heisenberg Monte Carlo temperature scan with the model's ground state (2 spins and 12 couplings per cell, supercells of some thousands of spins): 69 s on 16 vCPUs (AMD EPYC).", "Together these used 5.3 vCPU-hours."]}}